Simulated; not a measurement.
{"formula": "InGa5", "space_group": "Immm", "property": "plasma frequency and Fermi velocity", "method": {"name": "r²SCAN", "program": "The DFT code and BoltzTraP2 26.3.1", "known_error": "In our tests on 28 metals, its plasma frequencies missed the measured ones by 13% in the median and were mostly too high, most of all in the magnets Fe and FeSn, at 1.7 and 2.6 times the measured."}, "notes": ["BoltzTraP2 interpolated the bands from 1976 irreducible k-points. The sums over the Fermi surface are at 300 K, without spin–orbit coupling. The plasma frequency is Drude's, unscreened. All electrons are taken to have one mean free path λ, which isn't calculated. Correlations that make electrons heavier are left out."], "caution": "The crystal's structure or ground state is in some doubt; see the notes after the results.", "structure": {"cell": {"a": 3.808, "b": 7.648, "c": 8.337}, "sites": [["In", "2a", 0, 0, 0], ["Ga", "2d", 0.5, 0, 0.5], ["Ga", "8l", 0, 0.1802, 0.335]], "relaxed_in": "r²SCAN", "starting_structure": "a calculated one from the Alexandria database"}, "values": {"plasma_frequency_eV": 7.31, "rms_fermi_velocity_1e5_m_per_s": 11.3, "resistivity_times_mean_free_path_1e-16_ohm_m2": 11.1, "lowest_plasma_frequency_eV": 6.46, "highest_plasma_frequency_eV": 7.77, "resistivity_times_mean_free_path_along_best_axis_1e-16_ohm_m2": 10.0, "resistivity_times_mean_free_path_along_worst_axis_1e-16_ohm_m2": 13.7}, "ground_state": {"method": "r²SCAN", "program": "dft", "energy_above_hull_meV_per_atom": 95, "magnetic_order": "none"}, "notes_on_the_results": {"notes": ["The plasma frequency is 7.77 eV along a, 7.61 along c and 6.46 along b, with a root mean square of 7.31. On their own k-mesh, these sums have 0.32 states per eV and atom at the Fermi level.", "The resistivity times λ is 10.0 × 10⁻¹⁶ Ω m² along a, 10.3 along c and 13.7 along b, with a harmonic mean of 11.1.", "The remaining notes are on the crystal's structure and ground state.", "The crystal's relaxation moved far from the starting structure."]}, "run_times": {"this_property": ["r²SCAN single point with band energies (6 atoms, 375 k-points, bands at 106 k-points): 31 s on 4 vCPUs (Intel Xeon).", "r²SCAN single point with band energies, 6 runs (6 atoms, 375 k-points): from 8 s (bands at 283 k-points) to 29 s (bands at 1,976 k-points) on 16 vCPUs (Intel Xeon), summing to 84 s.", "BoltzTraP2, band interpolation and Boltzmann transport, 4 runs (6 atoms): from 15 s (6 bands, 283 irreducible k-points) to 52 s (7 bands, 1,976 irreducible k-points) on 4 vCPUs (AMD EPYC), summing to 1.8 min.", "Together these used 32 vCPU-minutes."]}}